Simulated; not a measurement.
{"formula": "C18H18O2S2", "space_group": "P2_1/c", "property": "relaxed structure and formation energy", "method": {"name": "r²SCAN+rVV10", "program": "dft", "known_error": "On molecular and organic crystals with hydrogen in our tests, none with a Hubbard U, it put 14 formation energies 0.1 eV per atom below their measured enthalpies, and made volumes 5% too small, on average. Its competing phases and elements may have used any of our builds. Put on one zero, their energies agreed within 0.13 meV per atom in nine of ten, but about one magnetic run in fifty ended in another state."}, "notes": ["The hull is built from a list of measured and predicted phases of these elements, in the same method. Most of those were relaxed by a learned potential and then loosely by DFT, which in a few left the potential's cell as it was.", "The formation energy leaves out zero-point energy, which matters with so much hydrogen.", "The cohesive energy is relative to free atoms, and not to free molecules.", "An organic compound can lie far above the hull and still keep, since its bonds change only over high barriers.", "The groups are judged by their atoms' distances, and leave out bonds to metals.", "A label such as C1 counts that element's sites, in the structure's order.", "The formation energy is relative to graphite, H₂ molecules, O₂ molecules and orthorhombic S₈.", "Our list of phases has no other structure of this formula, so none was compared.", "In a crystal of molecules, the gap in r²SCAN+rVV10 was typically 35 to 45% narrower than by G₀W₀ in our tests."], "values": {"formation_energy_eV_per_atom": -0.126, "energy_above_hull_meV_per_atom": 146, "cohesive_energy_eV_per_atom": 4.94, "band_gap_eV": 3.16, "gap_is_direct": false, "least_direct_gap_eV": 3.35, "density_g_per_cm3": 1.41, "volume_Å3_per_atom": 9.7, "magnetic_order": "none", "covalent_groups_of_non_metals_per_formula_unit": {"C18H18O2S2": 1}, "dimensions_of_bonding": 0, "is_polar": false, "nearest_neighbours_Å": {"C–H": 1.08, "C–O": 1.22, "C–C": 1.39, "C–S": 1.78}, "neighbours": {"C1": "2 H at 1.10 Å (107° apart) and 2 C at 1.52 and 1.53 Å (C–C–C 111°)", "C2": "2 H at 1.09 Å (109° apart), 1 C at 1.52 Å and 1 S at 1.81 Å (C–C–S 113°)", "C3": "1 O at 1.22 Å, 1 C at 1.48 Å (O–C–C 123°) and 1 S at 1.78 Å", "C4, C6, C7, C8 and C9": "1 H at 1.08 Å and 2 C at 1.39 to 1.40 Å (C–C–C 120°)", "C5": "3 C (2 at 1.40 and 1 at 1.48 Å)", "H1, H2, H3, H4, H5, H6, H7, H8 and H9": "1 C at 1.08 to 1.10 Å", "O": "1 C at 1.22 Å", "S": "2 C at 1.78 and 1.81 Å (100° apart)"}, "lowest_mixture_of_other_formulas": [{"formula": "CH4", "space_group": "I-43m", "share_of_atoms": 0.438, "formation_energy_eV_per_atom": -0.258, "structure_is_from": "the Materials Project"}, {"formula": "C", "share_of_atoms": 0.362}, {"formula": "H2O", "space_group": "R-3", "share_of_atoms": 0.15, "formation_energy_eV_per_atom": -1.067, "structure_is_from": "the Materials Project"}, {"formula": "S", "share_of_atoms": 0.05}], "energy_above_that_mixture_meV_per_atom": 146}, "structure": {"cell": {"a": 13.012, "b": 4.807, "c": 12.99, "beta": 107.2}, "sites": [["C", "4e", 0.0195, 0.0885, 0.4607], ["C", "4e", 0.0912, 0.5793, 0.9101], ["C", "4e", 0.2457, 0.2043, 0.8972], ["C", "4e", 0.2736, 0.5067, 0.2296], ["C", "4e", 0.3004, 0.011, 0.8417], ["C", "4e", 0.323, 0.7037, 0.1823], ["C", "4e", 0.3803, 0.6629, 0.4055], ["C", "4e", 0.3997, 0.6176, 0.7459], ["C", "4e", 0.4297, 0.6413, 0.8577], ["H", "4e", 0.0495, 0.6696, 0.1028], ["H", "4e", 0.0487, 0.7603, 0.8671], ["H", "4e", 0.0645, 0.2685, 0.5028], ["H", "4e", 0.1637, 0.6507, 0.9708], ["H", "4e", 0.2157, 0.1349, 0.6786], ["H", "4e", 0.302, 0.7172, 0.0954], ["H", "4e", 0.4021, 0.6408, 0.4923], ["H", "4e", 0.4368, 0.4621, 0.7081], ["H", "4e", 0.4919, 0.507, 0.9069], ["O", "4e", 0.2725, 0.2339, 0.9946], ["S", "4e", 0.1336, 0.1139, 0.3106]], "relaxed_in": "r²SCAN+rVV10", "before_relaxation": {"source": "a measured one from the Crystallography Open Database", "space_group": "P2_1/c", "cell": {"a": 13.223, "b": 4.89, "c": 13.264, "beta": 106.9}, "sites": [["C", "4e", 0.0198, 0.0896, 0.4626], ["C", "4e", 0.0896, 0.57, 0.9104], ["C", "4e", 0.2421, 0.2007, 0.8978], ["C", "4e", 0.271, 0.5077, 0.2341], ["C", "4e", 0.2971, 0.0106, 0.8433], ["C", "4e", 0.3215, 0.6964, 0.1876], ["C", "4e", 0.3768, 0.6555, 0.4049], ["C", "4e", 0.3981, 0.6344, 0.749], ["C", "4e", 0.4269, 0.6571, 0.8575], ["H", "4e", 0.0415, 0.6647, 0.0924], ["H", "4e", 0.0505, 0.7334, 0.8756], ["H", "4e", 0.0603, 0.2452, 0.5023], ["H", "4e", 0.153, 0.6342, 0.9656], ["H", "4e", 0.2186, 0.1095, 0.6913], ["H", "4e", 0.3032, 0.7092, 0.113], ["H", "4e", 0.3968, 0.6402, 0.4795], ["H", "4e", 0.4312, 0.5018, 0.7168], ["H", "4e", 0.4812, 0.5438, 0.8997], ["O", "4e", 0.2693, 0.2323, 0.9925], ["S", "4e", 0.1314, 0.1255, 0.3142]]}}, "measured": ["Measured at 173 K: a = 13.223 Å, b = 4.890 Å, c = 13.264 Å and β = 106.90° (Abe and Sasanuma, Acta Crystallographica E, 2013; COD 2238749). The relaxed volume is 5.4% smaller. In the measured cell, the relaxed fractional coordinates put every atom but H within 0.10 Å of its measured place, and every H within 0.25 Å. A measured place of H is often rough, above all where it was found with X-rays, which hardly see H and put it too near the atom that it is bonded to."], "notes_on_the_results": {"notes": ["DFT reaches this structure both by itself and after a learned potential has taken the relaxation's first steps. No distortion of lower symmetry was looked for, except any that an order of spins or orbitals brings, so the crystal may be unstable against one.", "Its volume ends 5% smaller than in the measured structure from which it began. The calculation leaves out thermal and zero-point expansion.", "The strongest bonds, judged by their lengths, form separate C₁₈H₁₈O₂S₂ groups, and the shortest contact between those is H–H at 2.06 Å. Between atoms other than H it is C–O at 3.24 Å.", "No moments survive from a start with parallel spins.", "The band gap is indirect, from the zone-boundary point k = (0.5, 0.5, −0.5) to the zone-boundary point k = (0.5, 0, 0). The least direct gap lies at the zone-boundary point k = (0, 0.5, 0.5). Here k is in the reciprocal axes of the conventional cell."]}, "run_times": {"relaxation_and_ground_state": ["The learned potential PET-MAD, first guess at the structure, which DFT may not use (80 atoms): 55 s on 4 vCPUs (AMD EPYC).", "r²SCAN+rVV10 single point, 2 runs (80 atoms, spin-polarised): 15 s (16 k-points) and 31 s (12 k-points) on 16 vCPUs.", "r²SCAN+rVV10 relaxation, 5 runs (80 atoms): from 12 s (16 k-points, 2 steps) to 34 s (12 k-points, 13 steps) on 16 vCPUs, summing to 1.8 min.", "r²SCAN+rVV10 single point with band energies, 3 runs (80 atoms, 16 k-points): from 12 s (bands at 20 k-points) to 54 s (bands at 56 k-points) on 16 vCPUs, summing to 82 s.", "Together these used 66 vCPU-minutes."]}}